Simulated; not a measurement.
{"formula": "YZrF7", "space_group": "P2_1", "property": "refractive index and optical absorption", "method": {"name": "r²SCAN by independent particles, moved to HSE06's gap, without excitons, local fields, phonons or spin–orbit coupling", "program": "dft", "known_error": "In our tests on 54 crystals with direct gaps over 1.2 eV, it missed the refractive index measured below the gap by 3% on average, while Abbe numbers were about a quarter too high, and absorption near the edge was often only half the measured."}, "notes": ["The onsets rest on HSE06's gap, which is too narrow in such halides, and leave out excitons, which lower a real edge and so take back part of that error. In our tests on five, that gap lay from 1.5 eV under the measured edge of absorption to 0.3 above it.", "The remaining notes are on the crystal's structure and ground state.", "The gap of a halide in r²SCAN is typically 25 to 35% too narrow, by our tests."], "values": {"refractive_index_at_long_wavelengths": 1.47, "electronic_permittivity": 2.17, "refractive_index_at_589_nm": 1.48, "refractive_index_at_589_nm_by_polarisation": {"at 3° from a": 1.47, "along b": 1.48, "nearly perpendicular to the ab plane": 1.49}, "birefringence_at_long_wavelengths": 0.015, "birefringence_at_589_nm": 0.015, "abbe_number": 82, "onset_of_direct_absorption_at_1_per_μm_eV": 8.65, "onset_above_band_gap_eV": 0.23, "onset_of_direct_absorption_at_10_per_μm_eV": 8.76, "direct_absorption_at_589_nm_per_μm": 0, "efficiency_of_an_ideal_solar_cell_0.5_μm_thick_by_direct_absorption_percent": 0.0}, "structure": {"cell": {"a": 6.038, "b": 5.767, "c": 8.218, "beta": 103.09}, "sites": [["Y", "2a", 0.1521, 0, 0.1869], ["Zr", "2a", 0.316, 0.9925, 0.7258], ["F", "2a", 0.0378, 0.2933, 0.0179], ["F", "2a", 0.0686, 0.2314, 0.7087], ["F", "2a", 0.1004, 0.721, 0.7095], ["F", "2a", 0.2657, -0.0017, 0.4759], ["F", "2a", 0.3626, 0.9909, 0.9755], ["F", "2a", 0.4375, 0.2535, 0.265], ["F", "2a", 0.4311, 0.7294, 0.2541]], "relaxed_in": "r²SCAN", "starting_structure": "a calculated one from the Materials Project"}, "ground_state": {"method": "r²SCAN", "program": "dft", "energy_above_hull_meV_per_atom": 19, "magnetic_order": "none"}, "notes_on_the_results": {"notes": ["Every transition is moved up by 1.55 eV, which makes the least direct gap 8.43 eV, as in HSE06. That is also its band gap, to within 0.02 eV.", "The transition across r²SCAN's least direct gap, at Γ, is forbidden or nearly so: its Kane energy 2|p|²/m is under 0.01 eV. The first transition at that point whose mean Kane energy is 1 eV or more lies 1.15 eV higher.", "Some polarisation reaches 1 per μm at 8.63 eV, and at 8.84 eV all of them do, a spread of 0.21 eV. The first polarisation lies at 30° from c and the last at 40° from a, 87° apart.", "Up to 15 eV, the mean ε₂, smoothed, has peaks of 0.47 at 8.8 eV, 3.3 at 9.8 eV and 3.7 at 13.4 eV.", "The remaining notes are on the crystal's structure and ground state.", "Another structure of this formula, one built by analogy in space group P2_1/c, lies 5 meV per atom below the crystal."]}, "run_times": {"this_property": ["HSE06 single point with band energies (18 atoms, 18 k-points, bands at 7 k-points): 28 s on 16 vCPUs (Intel Xeon).", "r²SCAN single point with independent-particle optics, 2 runs (18 atoms, 60 k-points): 37 s (1 k-point for the optics, 63 empty bands) and 7.1 min (87 empty bands) on 4 vCPUs (AMD EPYC).", "Together these used 38 vCPU-minutes."]}}